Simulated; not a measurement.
{"formula": "SrH2", "space_group": "Pnma", "property": "relaxed structure and ground state", "method": {"name": "r²SCANh", "program": "dft", "in_general": "The crystal is relaxed with density functional theory in a plane-wave PAW code, using r²SCANh, a hybrid of r²SCAN with a tenth of exact exchange, with spin. DFT starts from a learned potential's guess (PET-MAD or PET-OMat) where that lies near the starting structure, and from the starting structure too where the guess goes far. A few collinear magnetic orders are tried wherever a moment survives, and the relaxation keeps the starting symmetry unless such an order lowers it. All this is at 0 K, for perfectly ordered crystals, without zero-point energy, spin–orbit coupling, a Hubbard U or long-range dispersion forces. Here r²SCAN relaxes each crystal first and searches its magnetic orders. r²SCANh then relaxes it again on a coarser k-mesh, and its energy is corrected to the usual mesh by the change that r²SCAN shows between the two. That leaves an error of about 2 meV per atom in an insulator, and up to 20 in a metal. Where both functionals give a crystal no moments and a gap of over 0.15 eV, and r²SCAN shows that the coarser mesh displaces its structure, that is corrected in the same way."}, "structure": {"cell": {"a": 6.347, "b": 3.842, "c": 7.301}, "sites": [["Sr", "4c", 0.2393, 0.25, 0.1119], ["H", "4c", 0.3551, 0.25, 0.4281], ["H", "4c", 0.473, 0.25, 0.8224]], "relaxed_in": "r²SCANh", "starting_structure": "a measured one, of the deuterated compound, from the Crystallography Open Database", "before_relaxation": {"space_group": "Pnma", "cell": {"a": 6.361, "b": 3.857, "c": 7.303}, "sites": [["Sr", "4c", 0.2393, 0.25, 0.1105], ["H", "4c", 0.37, 0.25, 0.42], ["H", "4c", 0.45, 0.25, 0.83]]}}, "values": {"volume_Å3_per_atom": 14.84, "density_g_per_cm3": 3.34, "formation_energy_eV_per_atom": -0.672, "band_gap_eV": 4.27, "least_direct_gap_eV": 5.0, "magnetic_order": "none"}, "measured": ["Measured at 293 K: a = 6.361 Å, b = 3.857 Å and c = 7.303 Å (European Journal of Solid State and Inorganic Chemistry 33, 453, 1996; COD 4030810). That crystal had deuterium in place of hydrogen. The relaxed volume is 0.6% smaller. In the measured cell, the relaxed fractional coordinates put every atom but H within 0.01 Å of its measured place, and every H within 0.16 Å."], "notes_on_the_results": {"notes": ["Relaxed SrH₂: space group Pnma, 12 atoms in the primitive cell, 14.84 Å³ per atom, 3.34 g/cm³", "Neighbours: Sr has 9 H at 2.42 to 2.81 Å. H1 has 4 Sr (3 at 2.42 and 1 at 2.46 Å). H2 has 5 Sr (1 at 2.58, 2 at 2.69 and 2 at 2.81 Å). The shortest Sr–Sr distance is 3.76 Å.", "DFT ends in this structure both from the starting structure and from a learned potential's guess. Those two relaxations were in r²SCAN, from whose result r²SCANh went on.", "Formation energy: −0.672 eV per atom, from fcc Sr (space group Fm-3m, ferromagnetic in the lowest state that our search found in r²SCANh, unlike the real metal; the moments lower it by about 15 meV per atom) and H₂ molecules.", "Magnetism: no moments.", "r²SCAN had relaxed the crystal to 14.84 Å³ per atom.", "Band gap (r²SCANh): 4.27 eV, indirect, from Γ to a point near k = (0.46, 0.37, 0). The least direct gap is 5.00 eV, at a point near k = (0, 0, 0.29). On this structure r²SCAN's gap is 3.65 eV, and its least direct gap is 4.36 eV. Here k is in the reciprocal axes of the conventional cell."]}, "run_times": {"this_calculation": ["r²SCAN single point, 4 runs (12 atoms): from 4 s (24 k-points) to 7 s (224 k-points) on 4 vCPUs, summing to 24 s.", "r²SCAN relaxation, 2 runs (12 atoms): 7 s (45 k-points, 4 steps) and 8 s (54 k-points, 5 steps) on 4 vCPUs (AMD EPYC).", "r²SCANh relaxation (12 atoms, 24 k-points, 2 steps): 11 s on 16 vCPUs (AMD EPYC).", "r²SCAN single point with band energies, 2 runs (12 atoms, 54 k-points): 5 s (bands at 31 k-points) and 9 s (bands at 88 k-points) on 4 vCPUs (Intel Xeon).", "r²SCANh single point with band energies (12 atoms, 45 k-points, bands at 4 k-points): 12 s on 16 vCPUs (AMD EPYC).", "Together these used 9.7 vCPU-minutes."]}}